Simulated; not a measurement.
{"formula": "MgTiO3", "space_group": "R3c", "property": "point defect", "of": {"defect": "interstitial O"}, "method": {"name": "HSE06 supercell at one k-point, with the atoms held where r²SCAN left them after a search in PBEsol, and corrected for its size", "program": "VASP 6.6.1, with our DFT code for the band gap and the permittivities, and pydefect 0.10.1 for the correction", "known_error": "This sort of defect wasn't checked systematically, but donors' levels deeper than 0.1 eV were 0.3 eV from measured ones on average, and anion vacancies' 0.5 eV."}, "notes": ["Charges from +4 to −2 were calculated, in a supercell of 80 atoms whose images lie 10.1 Å apart. There, at one mean-value k-point, away from Γ, VASP relaxed 24 defect structures with PBEsol, and then, with r²SCAN, the best at each charge that the defect held. A relaxation stops, often at its first step in the second functional, once it is predicted to gain under 4 meV more in the first or 8 meV in the second, and that gain is counted. One that runs out of steps may have up to 50 meV left. The size correction (after Kumagai and Oba) uses a static permittivity of 17 to 24 by axis.", "Each charge's spin was chosen in PBEsol, at a k-point that splits degenerate levels, so a higher one may be the true one. Only its likeliest places were calculated, so a lower one may have been missed. Only the nearest neighbours are listed, so longer bonds may be left out.", "The remaining notes are on the crystal's structure and ground state.", "In a wide-gap oxide of Ti, V, Nb, Ta, Mo or W, the gap in r²SCAN is typically 0 to 15% below the measured edge of absorption, by our tests."], "caution": "Some of these results are doubtful; see the notes after them.", "structure": {"cell": {"a": 5.069, "c": 13.74}, "sites": [["Mg", "6a", 0, 0, 0], ["Ti", "6a", 0, 0, 0.2141], ["O", "18b", 0.0426, 0.3465, 0.2735]], "relaxed_in": "r²SCAN", "starting_structure": "a calculated one from the Materials Cloud three-dimensional crystals database, as copied in the data set Massive Atomic Diversity"}, "values": {"host_band_gap_eV": 5.11, "stable_charges": [3, 2, 1, 0, -2], "further_charges_may_be_stable": true, "transition_levels": [{"charges": "+3/+2", "above_valence_band_eV": 0.99, "below_conduction_band_eV": 4.12}, {"charges": "+2/+1", "above_valence_band_eV": 1.06, "below_conduction_band_eV": 4.05}, {"charges": "+1/0", "above_valence_band_eV": 1.48, "below_conduction_band_eV": 3.64}, {"charges": "0/-2", "above_valence_band_eV": 3.12, "below_conduction_band_eV": 1.99}]}, "ground_state": {"method": "r²SCAN", "program": "our DFT code", "energy_above_hull_meV_per_atom": 21, "magnetic_order": "none"}, "notes_on_the_results": {"notes": ["VASP then ran HSE06 on eight of the defect's structures and on the perfect cell, with the atoms held. Those are the states that were stable in r²SCAN or might become so, and the hybrid hasn't tested any other charge. The valence-band top is the perfect cell's highest level, moved by r²SCAN's step from its k-point to the true top, and the gap of 5.1 eV is HSE06's by our DFT code.", "The study in r²SCAN has these doubts. At a charge of +4, but for the move of the valence-band top to HSE06's, holes are bound hardly more deeply than in the perfect crystal, if at all, and may lie on the host. So that charge isn't counted. Whether a charge more positive than +3 is stable isn't known, since that turns on an energy that this method can't give. The hybrid ran only on its structures, so a level beside a charge of +4 isn't settled here either.", "As the Fermi level rises through the gap, the defect's charge goes from +3 to +2, then +1, then 0, then −2. (+3/+2) lies 0.99 eV above the valence-band top and 4.12 eV below the conduction-band bottom. (+2/+1) lies 1.06 eV above the valence-band top and 4.05 eV below the conduction-band bottom. (+1/0) lies 1.48 eV above the valence-band top and 3.64 eV below the conduction-band bottom. (0/−2) lies 3.12 eV above the valence-band top and 1.99 eV below the conduction-band bottom. It takes more than one electron at once (negative U), and there the charge −1 lies 0.41 eV higher.", "Counting from the valence-band top, the study from r²SCAN's energies, in the same gap, has (+4/+3) at 0.20 eV; (+3/+1) at 0.96 eV; (+1/0) at 1.52 eV; (0/−2) at 2.97 eV. Not all of that study's levels are settled.", "At a charge of −2, it has 2 Ti at 1.91 to 1.99 Å, 1 Mg at 1.99 Å and 3 O at 2.17 to 2.33 Å. At a charge of 0, it has 1 O at 1.46 Å. At a charge of +1, with one unpaired electron and 80% of the atoms' spin on two O, it has 1 O at 1.34 Å. At a charge of +2, it has 2 O at 1.48 to 1.52 Å. At a charge of +3, with one unpaired electron and 63% of the atoms' spin on one O, it has 2 O at 1.44 Å.", "At a charge of +1, HSE06 leaves a force of 1.5 eV/Å, net of any in the perfect cell, on an atom, so that state might gain up to some tenths of an eV by relaxing.", "The charge +2 is stable by only 0.04 eV, which is within this method's error, so it may not be stable at all. In such a compound of Ti, HSE06's gap may be too wide as well as too narrow, and the levels' depths err with it.", "The remaining notes are on the crystal's structure and ground state.", "The crystal lies 21 meV per atom above another structure of this formula, a measured one (COD 9003758) in space group R-3."]}, "run_times": {"this_property": ["Our DFT code, r²SCAN single point (10 atoms, 108 k-points): 6 s on 4 vCPUs (AMD EPYC).", "Our DFT code, HSE06 single point with band energies (10 atoms, 4×4×4 k-mesh, bands at 4 k-points): 18 s on 16 vCPUs (AMD EPYC).", "Our DFT code, r²SCAN single point with band energies (10 atoms, 6×6×6 k-mesh, bands at 4 k-points): 10 s on 4 vCPUs (AMD EPYC).", "Our DFT code, r²SCAN DFPT Γ-point phonons, permittivity and Born charges with their ground state (10 atoms, 108 k-points, further k-points of its own for the field's response): 14 s on 16 vCPUs (AMD EPYC).", "pydefect, finite-size charge corrections, 39 runs: 2 to 4 s each on 4 vCPUs (AMD EPYC), summing to 2.0 min.", "Its runs, timed or not, include those on the perfect crystal, and the semilocal search for the defect's structures."]}}